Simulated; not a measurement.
{"material": "TaPd3", "space_group": "I4/mmm (139)", "method": "Plane-wave PAW DFT in our DFT code, on a perfect, fully ordered crystal, which may really be disordered, or stable only at another pressure or temperature. The main method, r²SCAN, relaxed it at 0 K within its space group, and searched its primitive cell for a lower electronic or magnetic state. Its Fermi surface is in r²SCAN, PBEsol, LAK (the meta-GGA of Lebeda, Aschebrock and Kümmel), HSE06 and r²SCAN with spin–orbit coupling, all from that structure and any moments, with no further search. Spin–orbit coupling is left out unless it's named. The interpolated bands were cut into sheets at a row of energies, for a thermal mean at 295 K, and Chambers's formula was summed over the electrons' semiclassical orbits on them, without magnetic breakdown. Except in any section on phonons, the scattering isn't calculated. Every state is assumed to have either the same mean free path λ or the same relaxation time, whose size then cancels from the weak-field Hall coefficient.", "definitions": "The Hall tensor R is that of E = (R B) × J, and is negative for electrons. Its mean is a third of its trace. The Hall density is 1/|eR|, from that mean, and counts the carriers only for a single round pocket. ρλ is the resistivity times an equal path, and its mean is that of the mean conductivity. The Hall mobility is the size of the mean R over the mean resistivity, so in an anisotropic metal it mixes directions. It's left out where the anisotropy is extreme, or puts it above the mobility for every choice of axes. The ballistic conductance is per area of the named plane. x lies along a, y in the plane of a and b, and z at right angles to both.", "tests": "Our tests, as shares of a Hall tensor's largest component (or of 0.5e-10 m³/C, if that is more), for assumed scattering: in the main method, finer meshes and sheets moved about 4,000 metals' tensors at 0 K by a median 0.3%, about one in 100 by over 10%, and the worst by 56%. Our own sum over the triangles stands in for the orbits where the usual sheets failed, where ρλ differs over tenfold between directions, or where the tensors at 0 and 295 K lie very far apart. In PBEsol, VASP with BoltzTraP2 repeated 131 cells of up to 8 atoms within a median 2.5% for equal paths and 5% for equal times, though a tenth were over about 20% off, and the worst 73%. The finer settings moved the mean transverse magnetoresistance at 100 T nm by a median 0.3% of itself and up to 20%, where it's over 0.001%. HSE06's k-mesh is twice as coarse as the others', and neither it nor the phonons' meshes were tested.", "lab_check": "Our Hall coefficients missed their lab check, which was fixed beforehand for equal paths. In 15 nonmagnetic compounds at room temperature, two of them silicides and none an aluminide, the main method's differed from the measured ones by a median 59%, with one sign wrong, and 5 of 14 elements' signs were wrong too. For equal times the compounds' differed by 57%, with no sign wrong. With the phonons' own scattering they differed by 39%, with no sign wrong, in the 14 that gave a value. Most of the measurements are of films or were read off figures, and three doubtful ones were left out. Other studies of three of our worst misses, which we looked for only afterwards, differ from those used by up to tenfold and lie nearer to ours, so these figures may overstate our errors up to twofold.", "series": ["The Pd–Ta system: Hall coefficients", "Crystals in I4/mmm with 1 Ta and 1+2 X in the primitive cell: Hall coefficients"], "with_the_phonons'_scattering": {"method": "The linearised Boltzmann equation was solved at 295 K, at each functional's own 0 K lattice and without spin–orbit coupling, with harmonic phonons and their couplings from density-functional perturbation theory. It leaves out thermal expansion, anharmonicity, defects and all other scattering. The mean free path is ρλ over the resistivity, averaged over three axes.", "by_method": {"r²SCAN": {"Hall_coefficient_1e-10_m3_C": {"field along a": 4.09, "field along c": 3.33, "mean": 3.83}, "resistivity_uohm_cm": {"along a": 8.87, "along c": 12.3, "mean": 9.78}, "mean_free_path_nm": 15.2, "Hall_mobility_cm2_V_s": 39.0, "cell_lengths_A": [3.896, 3.896, 8.008]}, "PBEsol": {"Hall_coefficient_1e-10_m3_C": {"field along a": 3.23, "field along c": 3.18, "mean": 3.21}, "resistivity_uohm_cm": {"along a": 8.71, "along c": 11.7, "mean": 9.51}, "mean_free_path_nm": 15.6, "Hall_mobility_cm2_V_s": 34.0, "cell_lengths_A": [3.876, 3.876, 7.956]}, "RPBE": {"Hall_coefficient_1e-10_m3_C": {"field along a": 4.29, "field along c": 3.54, "mean": 4.04}, "resistivity_uohm_cm": {"along a": 9.69, "along c": 14.1, "mean": 10.8}, "mean_free_path_nm": 14.1, "Hall_mobility_cm2_V_s": 37.0, "cell_lengths_A": [3.954, 3.954, 8.122]}}, "the_resistivity's_lab_check": "This method missed its lab check. At room temperature the main method differed from the measured phonon-limited resistivities of 10 compounds by a factor of 1.6 on average (7 too low). Studies of one compound can differ by 70%. It differed from 16 less certain values, most of which include defects' resistance, by a factor of 1.9 on average (15 too low)."}, "Hall_coefficient_at_295_K_for_assumed_scattering_1e-10_m3_C": {"r²SCAN": {"equal_mean_free_paths": {"field along a": 2.19, "field along c": 1.63, "mean": 2.0}, "equal_relaxation_times": {"field along a": 2.67, "field along c": 4.06, "mean": 3.13}}, "PBEsol": {"equal_mean_free_paths": {"field along a": 2.0, "field along c": 1.65, "mean": 1.88}, "equal_relaxation_times": {"field along a": 2.34, "field along c": 4.15, "mean": 2.94}}, "LAK": {"equal_mean_free_paths": {"field along a": 2.35, "field along c": 1.68, "mean": 2.12}, "equal_relaxation_times": {"field along a": 2.69, "field along c": 3.82, "mean": 3.07}}, "HSE06": {"equal_mean_free_paths": {"field along a": 2.28, "field along c": 1.41, "mean": 1.99}, "equal_relaxation_times": {"field along a": 2.57, "field along c": 3.3, "mean": 2.81}}, "r²SCAN with spin–orbit coupling": {"equal_mean_free_paths": {"field along a": 1.75, "field along c": 1.61, "mean": 1.7}, "equal_relaxation_times": {"field along a": 1.7, "field along c": 3.77, "mean": 2.39}}}, "its_mean_for_equal_paths": {"sign": "All 5 methods with a value have it positive, though they share that assumption.", "range_across_methods_1e-10_m3_C": 0.42, "as_percent_of_their_mean_size": 22.0}, "from_that_mean": {"r²SCAN": {"sign": "as of holes", "Hall_density_1e22_per_cm3": 3.12, "Hall_density_per_atom": 0.474, "Hall_mobility_for_each_nm_of_path_cm2_V_s": 1.34}, "PBEsol": {"sign": "as of holes", "Hall_density_1e22_per_cm3": 3.32, "Hall_density_per_atom": 0.504, "Hall_mobility_for_each_nm_of_path_cm2_V_s": 1.25}, "LAK": {"sign": "as of holes", "Hall_density_1e22_per_cm3": 2.94, "Hall_density_per_atom": 0.446, "Hall_mobility_for_each_nm_of_path_cm2_V_s": 1.43}, "HSE06": {"sign": "as of holes", "Hall_density_1e22_per_cm3": 3.13, "Hall_density_per_atom": 0.476, "Hall_mobility_for_each_nm_of_path_cm2_V_s": 1.32}, "r²SCAN with spin–orbit coupling": {"sign": "as of holes", "Hall_density_1e22_per_cm3": 3.67, "Hall_density_per_atom": 0.557, "Hall_mobility_for_each_nm_of_path_cm2_V_s": 1.11}}, "by_band_in_r²SCAN_for_equal_paths": {"about": "The bands near the Fermi level, upwards in energy, but for those with next to no part. Two that a screw axis sticks together on a face of the zone count as one.", "bands": [{"percent_of_the_conductivity": 12.3, "part_of_the_mean_Hall_coefficient_1e-10_m3_C": 1.41}, {"percent_of_the_conductivity": 87.6, "part_of_the_mean_Hall_coefficient_1e-10_m3_C": 0.595}, {"percent_of_the_conductivity": 0.0, "part_of_the_mean_Hall_coefficient_1e-10_m3_C": -0.006}]}, "magnetoresistance": {"about": "The rise of the resistivity in a field, in % and to no finer than 0.001, for equal paths. It depends only on the field times the path. A mean is over fields and currents along x, y and z. These values have no lab check.", "transverse_mean": {"r²SCAN": {"100 T nm": 0.26, "1000 T nm": 15.0}, "PBEsol": {"100 T nm": 0.26, "1000 T nm": 15.0}, "LAK": {"100 T nm": 0.31, "1000 T nm": 15.0}, "HSE06": {"100 T nm": 0.26, "1000 T nm": 15.0}, "r²SCAN with spin–orbit coupling": {"100 T nm": 0.26, "1000 T nm": 15.0}}, "longitudinal_mean": {"r²SCAN": {"100 T nm": 0.19, "1000 T nm": 13.0}, "PBEsol": {"100 T nm": 0.19, "1000 T nm": 13.0}, "LAK": {"100 T nm": 0.2, "1000 T nm": 13.0}, "HSE06": {"100 T nm": 0.18, "1000 T nm": 12.0}, "r²SCAN with spin–orbit coupling": {"100 T nm": 0.19, "1000 T nm": 13.0}}, "in_r²SCAN_at_100_T_nm": {"field along x": {"current along x": 0.23, "current along y": 0.1, "current along z": 0.45}, "field along y": {"current along x": 0.1, "current along y": 0.23, "current along z": 0.45}, "field along z": {"current along x": 0.22, "current along y": 0.22, "current along z": 0.098}}}, "Fermi_surface": {"r²SCAN": {"rho_lambda_1e-16_ohm_m2": {"along a": 13.8, "along c": 17.9, "mean": 15.0}, "mean_speed_1e5_m_s": 6.34, "ballistic_conductance_1e15_S_m2": {"(001)": 0.449, "(100)": 0.505, "(110)": 0.545, "(101)": 0.492, "(111)": 0.533}}, "PBEsol": {"rho_lambda_1e-16_ohm_m2": {"along a": 14.0, "along c": 17.6, "mean": 15.1}, "mean_speed_1e5_m_s": 6.0, "ballistic_conductance_1e15_S_m2": {"(001)": 0.453, "(100)": 0.5, "(110)": 0.539, "(101)": 0.488, "(111)": 0.528}}, "LAK": {"rho_lambda_1e-16_ohm_m2": {"along a": 13.7, "along c": 18.1, "mean": 14.9}, "mean_speed_1e5_m_s": 6.45, "ballistic_conductance_1e15_S_m2": {"(001)": 0.442, "(100)": 0.509, "(110)": 0.55, "(101)": 0.496, "(111)": 0.539}}, "HSE06": {"rho_lambda_1e-16_ohm_m2": {"along a": 13.6, "along c": 19.1, "mean": 15.0}, "mean_speed_1e5_m_s": 7.44, "ballistic_conductance_1e15_S_m2": {"(001)": 0.429, "(100)": 0.508, "(110)": 0.55, "(101)": 0.492, "(111)": 0.536}}, "r²SCAN with spin–orbit coupling": {"rho_lambda_1e-16_ohm_m2": {"along a": 14.0, "along c": 18.8, "mean": 15.3}, "mean_speed_1e5_m_s": 6.22, "ballistic_conductance_1e15_S_m2": {"(001)": 0.43, "(100)": 0.497, "(110)": 0.538, "(101)": 0.483, "(111)": 0.525}}}, "at_0_K": {"Hall_coefficient_1e-10_m3_C": {"r²SCAN": {"equal_mean_free_paths": {"field along a": 2.18, "field along c": 1.63, "mean": 2.0}, "equal_relaxation_times": {"field along a": 2.67, "field along c": 4.06, "mean": 3.13}}}, "largest_change_of_a_component_with_finer_meshes_and_sheets_in_r²SCAN": {"equal_mean_free_paths": {"1e-10_m3_C": 0.003, "percent_of_the_largest_component": 0.1}, "equal_relaxation_times": {"1e-10_m3_C": 0.003, "percent_of_the_largest_component": 0.1}}}, "copper_calculated_likewise": {"Hall_coefficient_at_295_K_1e-10_m3_C": {"with_the_phonons'_scattering": {"r²SCAN": -0.399, "PBEsol": -0.389, "RPBE": -0.477}, "equal_mean_free_paths": {"r²SCAN": -0.357, "PBEsol": -0.358, "LAK": -0.35, "HSE06": -0.375}, "equal_relaxation_times": {"r²SCAN": -0.452, "PBEsol": -0.453, "LAK": -0.444, "HSE06": -0.472}}, "transverse_magnetoresistance_at_100_T_nm_percent": {"r²SCAN": 0.027, "PBEsol": 0.027, "LAK": 0.027, "HSE06": 0.028}}, "structure_in_r²SCAN": {"conventional_cell": {"lengths_A": [3.8958, 3.8958, 8.0083], "angles_deg": [90.0, 90.0, 90.0]}, "primitive_vectors_A": [[-1.9479, 1.9479, 4.0042], [1.9479, -1.9479, 4.0042], [1.9479, 1.9479, -4.0042]], "fractional_sites": [["Ta", 0.0, 0.0, 0.0], ["Pd", 0.5, 0.5, 0.0], ["Pd", 0.75, 0.25, 0.5], ["Pd", 0.25, 0.75, 0.5]]}, "run_times": ["r²SCAN relaxation of the crystal, with a search for lower electronic states, in our DFT code (4 atoms): 297 s on 32 vCPUs (Intel Xeon).", "r²SCAN Fermi sheets at 295 K, with their orbits in a magnetic field, in our DFT code (4 atoms): 55 s on 16 vCPUs (Intel Xeon).", "r²SCAN Fermi sheets at 0 K, with their orbits in a magnetic field, in our DFT code, 2 runs (4 atoms): 11 to 57 s each on 16 vCPUs (AMD EPYC, Intel Xeon).", "PBEsol Fermi sheets at 295 K, with their orbits in a magnetic field, in our DFT code (4 atoms): 22 s on 16 vCPUs (AMD EPYC).", "LAK Fermi sheets at 295 K, with their orbits in a magnetic field, in our DFT code (4 atoms): 111 s on 16 vCPUs (AMD EPYC 9755).", "HSE06 Fermi sheets at 295 K, with their orbits in a magnetic field, in our DFT code (4 atoms): 52 s on 16 vCPUs (AMD EPYC).", "r²SCAN with spin–orbit coupling Fermi sheets at 295 K, with their orbits in a magnetic field, in our DFT code (4 atoms): 118 s on 16 vCPUs (Intel Xeon).", "r²SCAN phonons and their Hall coefficient, in our DFT code (4 atoms): 1,747 s on 32 vCPUs (AMD EPYC).", "PBEsol relaxation of the crystal, with a search for lower electronic states, in our DFT code (4 atoms): 223 s on 32 vCPUs (AMD EPYC 9755).", "PBEsol phonons and their Hall coefficient, in our DFT code (4 atoms): 1,018 s on 32 vCPUs (Intel Xeon).", "RPBE relaxation of the crystal, with a search for lower electronic states, in our DFT code (4 atoms): 251 s on 32 vCPUs (AMD EPYC).", "RPBE phonons and their Hall coefficient, in our DFT code (4 atoms): 1,008 s on 32 vCPUs (Intel Xeon)."]}